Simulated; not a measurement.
{"conductor": "Pt2Si (space group I4/mmm)", "space_group": "I4/mmm (139)", "shape": "a free-standing (101) film with both faces ending in Pt that, as cut, lies 0.82 Å above the next layer, of Si", "atoms_in_the_bare_cut's_repeat": "Pt8Si4", "nominal_thickness_nm_at_r²SCAN's_lattice": 1.32, "series": ["The (101) films of Pt2Si (space group I4/mmm) with both faces ending in Pt that, as cut, lies 0.82 Å above the next layer, of Si", "Conductors' bare films of about 1.15 nm in thickness"], "about": "The ballistic conductance counts the channels that are open along the current, with the atoms at rest. It's the most that this perfect periodic structure could pass, with ideal contacts, and isn't a resistivity: a real line conducts far less once it's longer than a mean free path, and roughness can scatter its surface's states most.", "method": "Plane-wave PAW DFT in VASP, in r²SCAN, PBEsol, RPBE and PBEsol+SOC, at 450 eV, with the datasets Si and Pt, about 15 Å of vacuum and no dipole correction. The structure is r²SCAN's, and in PBEsol and RPBE it's scaled evenly to that method's own bulk volume, without being relaxed again. PBEsol+SOC adds spin–orbit coupling to PBEsol's converged potential, without further self-consistency. The self-consistent run, which gives the work function, has a Gaussian smearing of 0.06 eV, and k-points that span 60 Å or more. In its fixed potential we took the bands and their slopes at 1216 k-points in r²SCAN, on a mesh that is 3 times as fine near the Fermi level. Our own script then continued each level linearly across its cell of that mesh, found the chemical potential at 300 K, and averaged the number of open channels over the electrons' energies. The bulk's values are calculated likewise, along the same direction. The nominal thickness is that of a layer that holds the conductor's atoms at the bulk's mean volume for an atom. The excess energy is at 0 K, over as much of the bulk crystal as its atoms make. 1 fΩ m² is 10⁻¹⁵ Ω m², and one quantum is 77.5 µS.", "structure_found_by": "It's a flat cut through the crystal. It keeps r²SCAN's bulk lattice along its plane, in the shortest repeat. PBEsol relaxed all its atoms, both as cut and from a shaken start with no symmetry. The shaken one ended 0.006 eV lower, and r²SCAN then relaxed that. Longer repeats and other packings weren't searched, so it needn't be the lowest form, and a real film might reconstruct or break up. r²SCAN's relaxation has 0.1 eV of smearing, and k-points that span 40 Å or more. With those it also tried a start with parallel moments and one with mixed signs. No moment of 0.1 μB stayed that lowers the cell by 3 meV, so the final runs start with no spin.", "tests": "Our sums gave free electrons' exact conductance within 1% in one, two and three dimensions, but they can miscount at a node or a small gap, usually upwards, unless the mesh there is very fine. Several metals' bulk conductances are within about 1% of those that a second code, our DFT code, gave by another method, and CoSi's and CuAl2's within 3%. A finer mesh moved most tested bulks' by at most about 1%. In seven films, of Cu, Ru, Mo, NiAl, MoP, CoSi and NbAs, a cutoff of 600 eV, 5 Å more vacuum, denser k-points or a finer mesh for the bands moved r²SCAN's conductance by at most 1.1%, its excess energy by 0.4% and its work function by 0.03 eV (0.7%). ", "lab_check": "The conductance hasn't been checked against measurements. The work functions missed our check, on 24 clean faces of ten elements, in films of 1.5 nm or more, against Derry, Kern and Worth's recommended values (as arXiv:1902.07811 quotes them). On average r²SCAN's were 0.28 eV (5.9%) off, PBEsol's 0.20 eV (4.2%) and RPBE's 0.41 eV (8.7%), mostly too low, where our mark was 5%. Their changes between faces were 38 to 43% off, against a mark of 35%, though about 89% had the right sign.", "results": {"r²SCAN": {"ballistic_conductance_along": {"[010]": {"in_quanta_of_2e2_over_h_per_nm_of_width": 6.96, "per_area_of_the_cross_section_per_fOhm_m2": 0.41, "the_bulk's_per_fOhm_m2": 0.497, "over_the_bulk's": 0.824, "quanta_with_the_chemical_potential_shifted_by_eV": {"-0.2": 6.6, "-0.1": 6.31, "+0.1": 8.09, "+0.2": 8.29}, "conductivity_over_the_bulk's_if_all_states_had_one_lifetime": 0.618}, "[1-1-1]": {"in_quanta_of_2e2_over_h_per_nm_of_width": 7.37, "per_area_of_the_cross_section_per_fOhm_m2": 0.434, "the_bulk's_per_fOhm_m2": 0.804, "over_the_bulk's": 0.54, "quanta_with_the_chemical_potential_shifted_by_eV": {"-0.2": 6.37, "-0.1": 6.26, "+0.1": 9.56, "+0.2": 9.84}, "conductivity_over_the_bulk's_if_all_states_had_one_lifetime": 0.386}}, "density_of_states_at_the_chemical_potential_per_eV_and_atom_of_the_conductor": 0.337, "the_bulk's_density_of_states": 0.236, "work_function_eV": 4.92, "excess_energy_eV_per_atom": 0.205, "excess_energy_per_nominal_surface_J_m2": 1.4}, "PBEsol": {"lengths_scaled_by": 0.9962, "ballistic_conductance_along": {"[010]": {"in_quanta_of_2e2_over_h_per_nm_of_width": 6.91, "per_area_of_the_cross_section_per_fOhm_m2": 0.408, "the_bulk's_per_fOhm_m2": 0.5, "over_the_bulk's": 0.816, "quanta_with_the_chemical_potential_shifted_by_eV": {"-0.2": 6.62, "-0.1": 6.31, "+0.1": 8.16, "+0.2": 8.36}, "conductivity_over_the_bulk's_if_all_states_had_one_lifetime": 0.616}, "[1-1-1]": {"in_quanta_of_2e2_over_h_per_nm_of_width": 7.29, "per_area_of_the_cross_section_per_fOhm_m2": 0.431, "the_bulk's_per_fOhm_m2": 0.813, "over_the_bulk's": 0.53, "quanta_with_the_chemical_potential_shifted_by_eV": {"-0.2": 6.39, "-0.1": 6.27, "+0.1": 9.6, "+0.2": 9.86}, "conductivity_over_the_bulk's_if_all_states_had_one_lifetime": 0.384}}, "density_of_states_at_the_chemical_potential_per_eV_and_atom_of_the_conductor": 0.342, "the_bulk's_density_of_states": 0.248, "work_function_eV": 4.96, "excess_energy_eV_per_atom": 0.22, "excess_energy_per_nominal_surface_J_m2": 1.51}, "RPBE": {"lengths_scaled_by": 1.0118, "ballistic_conductance_along": {"[010]": {"in_quanta_of_2e2_over_h_per_nm_of_width": 7.14, "per_area_of_the_cross_section_per_fOhm_m2": 0.415, "the_bulk's_per_fOhm_m2": 0.489, "over_the_bulk's": 0.85, "quanta_with_the_chemical_potential_shifted_by_eV": {"-0.2": 6.74, "-0.1": 6.39, "+0.1": 7.97, "+0.2": 8.38}, "conductivity_over_the_bulk's_if_all_states_had_one_lifetime": 0.62}, "[1-1-1]": {"in_quanta_of_2e2_over_h_per_nm_of_width": 7.66, "per_area_of_the_cross_section_per_fOhm_m2": 0.446, "the_bulk's_per_fOhm_m2": 0.784, "over_the_bulk's": 0.568, "quanta_with_the_chemical_potential_shifted_by_eV": {"-0.2": 6.38, "-0.1": 6.3, "+0.1": 9.46, "+0.2": 9.95}, "conductivity_over_the_bulk's_if_all_states_had_one_lifetime": 0.391}}, "density_of_states_at_the_chemical_potential_per_eV_and_atom_of_the_conductor": 0.391, "the_bulk's_density_of_states": 0.258, "work_function_eV": 4.78, "excess_energy_eV_per_atom": 0.158, "excess_energy_per_nominal_surface_J_m2": 1.05}, "PBEsol+SOC": {"lengths_scaled_by": 0.9962, "ballistic_conductance_along": {"[010]": {"in_quanta_of_2e2_over_h_per_nm_of_width": 6.43, "per_area_of_the_cross_section_per_fOhm_m2": 0.38, "the_bulk's_per_fOhm_m2": 0.48, "over_the_bulk's": 0.791, "quanta_with_the_chemical_potential_shifted_by_eV": {"-0.2": 6.1, "-0.1": 5.82, "+0.1": 7.49, "+0.2": 7.17}, "conductivity_over_the_bulk's_if_all_states_had_one_lifetime": 0.59}, "[1-1-1]": {"in_quanta_of_2e2_over_h_per_nm_of_width": 6.87, "per_area_of_the_cross_section_per_fOhm_m2": 0.406, "the_bulk's_per_fOhm_m2": 0.757, "over_the_bulk's": 0.536, "quanta_with_the_chemical_potential_shifted_by_eV": {"-0.2": 6.11, "-0.1": 5.94, "+0.1": 8.83, "+0.2": 8.69}, "conductivity_over_the_bulk's_if_all_states_had_one_lifetime": 0.397}}, "density_of_states_at_the_chemical_potential_per_eV_and_atom_of_the_conductor": 0.306, "the_bulk's_density_of_states": 0.263}}, "agreement_on_the_conductance_per_area": {"[010]": {"range_across_methods_as_percent_of_their_mean": 9, "it_is": "below the bulk's in every method"}, "[1-1-1]": {"range_across_methods_as_percent_of_their_mean": 9, "it_is": "below the bulk's in every method"}}, "inside_the_film": {"about": "In r²SCAN. The shares of the conductance along [010] weigh each state by its projections on the atoms' spheres, which favour d orbitals.", "layers": 12, "spacings_of_the_top_layers_in_the_bulk_and_here_A": [[0.823, 0.511], [0.823, 0.922], [1.645, 1.603]], "percent_of_the_conductance_by_layer_from_the_top": [["Pt", 12.7], ["Si", 2.1], ["Pt", 11.2], ["Pt", 10.7], ["Si", 2.1], ["Pt", 11.1], ["Pt", 11.1], ["Si", 2.1], ["Pt", 10.7], ["Pt", 11.2], ["Si", 2.1], ["Pt", 12.7]]}, "structure_in_r²SCAN": {"repeat_A": [[3.9467, 0.0, 0.0], [1.9734, 3.5747, 0.0]], "currents'_directions": {"[010]": [1.0, 0.0, 0.0], "[1-1-1]": [0.483, 0.875, 0.0]}, "atoms_A": [["Pt", 3.948, 2.114, 7.731], ["Si", 5.921, 3.322, 8.242], ["Pt", 3.948, 4.486, 9.164], ["Pt", 5.921, 3.262, 10.767], ["Si", 3.948, 4.462, 11.58], ["Pt", 3.948, 2.083, 12.415], ["Pt", 3.948, 4.452, 14.041], ["Si", 3.948, 2.073, 14.876], ["Pt", 5.921, 3.273, 15.69], ["Pt", 3.948, 2.049, 17.292], ["Si", 5.921, 3.213, 18.215], ["Pt", 1.974, 0.846, 18.726]]}, "run_times": ["r²SCAN relaxation of a bulk crystal, in VASP, 2 runs (3 atoms): 96 to 104 s each on 16 vCPUs (AMD EPYC, Intel Xeon).", "r²SCAN bands of a bulk crystal, in VASP (3 atoms): 668 s on 32 vCPUs (AMD EPYC).", "PBEsol relaxation of a bulk crystal, in VASP, 2 runs (3 atoms): 15 to 35 s each on 16 vCPUs (AMD EPYC).", "PBEsol bands of a bulk crystal, in VASP (3 atoms): 210 s on 32 vCPUs (AMD EPYC).", "RPBE relaxation of a bulk crystal, in VASP, 2 runs (3 atoms): 19 to 112 s each on 16 vCPUs (AMD EPYC, Intel Xeon).", "RPBE bands of a bulk crystal, in VASP (3 atoms): 232 s on 32 vCPUs (Intel Xeon).", "PBEsol bands with spin–orbit coupling of a bulk crystal, in VASP (3 atoms): 2,504 s on 32 vCPUs (AMD EPYC).", "PBEsol relaxation of a film, in VASP, 2 runs (12 atoms): 1,150 to 2,771 s each on 16 vCPUs (AMD EPYC, Intel Xeon).", "r²SCAN relaxation of a film, in VASP (12 atoms): 592 s on 16 vCPUs (AMD EPYC).", "r²SCAN single point of a film, in VASP, 2 runs (12 atoms): 731 to 874 s each on 16 vCPUs (Intel Xeon).", "r²SCAN bands of a film, in VASP (12 atoms): 18,065 s on 16 vCPUs (Intel Xeon).", "r²SCAN single point of a bulk crystal, in VASP (3 atoms): 372 s on 16 vCPUs (Intel Xeon).", "PBEsol bands of a film, in VASP (12 atoms): 3,799 s on 16 vCPUs (AMD EPYC).", "PBEsol single point of a bulk crystal, in VASP (3 atoms): 103 s on 16 vCPUs (AMD EPYC).", "RPBE bands of a film, in VASP (12 atoms): 3,294 s on 16 vCPUs (AMD EPYC).", "RPBE single point of a bulk crystal, in VASP (3 atoms): 187 s on 16 vCPUs (AMD EPYC).", "PBEsol bands with spin–orbit coupling of a film, in VASP (12 atoms): 20,421 s on 16 vCPUs (Intel Xeon)."]}